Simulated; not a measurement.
{"formula": "Mg5SeS4", "space_group": "I4/mmm", "property": "lattice thermal conductivity", "of": {"temperature_K": 300}, "method": {"name": "the phonons' Boltzmann equation with three-phonon, four-phonon and isotope scattering, and wave-like tunnelling between branches, on forces from r²SCAN", "program": "The DFT code, phono3py 4.13 and FourPhonon 1.3, with our own scripts for the force constants", "known_error": "In our test of r²SCAN near 300 K on 44 crystals that are bonded in three dimensions, it lay typically 13% above single crystals' measured values and 50% above polycrystals', and one in ten was off by a factor of 2."}, "notes": ["Se and S are ordered here on sites with like surroundings, over which a real sample may mix them at random. The conductivity is the ordered model's. Scattering by disorder is left out, so the disordered alloy's may be several times lower, above all where it mixes unlike masses.", "The conductivity is a mean over directions, for the perfect lattice as it is at 0 K, whether or not that survives to this temperature.", "The force constants were fitted to the forces in 82 randomly displaced supercells, with Born charges found by perturbation theory with r²SCAN.", "The strongest bonds set the cubic forces' share, which says little of a loosely held atom.", "The carriers' medians are weighted by the heat that each mode carries, and that of the free path needn't be the product of the other two. These medians follow whichever modes still carry the heat, so more scattering can raise them.", "Branches are counted from the lowest at each wavevector.", "The phonons' mesh has 1,014 wavevectors, and a listed mode's share of the heat is that of all its equivalent wavevectors together. The modes nearest Γ also stand for the longer waves that the mesh misses, so their shares, and those of the lowest frequencies, depend on the mesh.", "Tunnelling between branches is in the conductivity, and is left out of the shares of the heat and of the medians.", "The grains' walls are taken to scatter every phonon. The values by axis within one grain have the bulk crystal's tunnelling.", "An element's sites are numbered in the order in which the structure lists them.", "Wavevectors q are in the reciprocal axes of the conventional cell.", "The remaining notes are on the crystal's structure and ground state.", "The gap in r²SCAN is typically 20 to 30% too narrow, by our tests."], "values": {"conductivity_W_per_m_K": 7.5, "conductivity_by_axis_W_per_m_K": {"a": 8.4, "b": 8.4, "c": 5.8}, "isotopically_pure_conductivity_W_per_m_K": 7.7, "conductivity_in_100_nm_grains_W_per_m_K": 4.5, "conductivity_by_axis_within_one_100_nm_grain_W_per_m_K": {"a": 5.6, "b": 5.6, "c": 2.4}, "frequency_below_which_heat_is_carried_in_100_nm_grains_cm-1": {"50%": 125, "90%": 235}, "percent_of_heat_by_the_lowest_three_branches_in_100_nm_grains": 40, "lattice_thermal_diffusivity_mm2_per_s": 3.6, "isochoric_heat_capacity_MJ_per_m3_K": 2.07, "heat_carriers": {"median_free_path_nm": 37, "median_speed_km_per_s": 3.7, "median_lifetime_ps": 10, "percent_of_heat_capacity_that_carries_half_the_heat": 0.61}, "frequency_below_which_heat_is_carried_cm-1": {"50%": 72, "90%": 203}, "percent_of_heat_by_frequency_cm-1": {"0 to 25": 10, "25 to 50": 25, "50 to 75": 17, "75 to 100": 8, "100 to 125": 9, "125 to 150": 7, "150 to 175": 8, "175 to 200": 5, "200 to 225": 3, "225 to 250": 2, "over 250": 5}, "percent_of_heat_by_branch": {"1": 19, "2": 31, "3": 13, "4": 5, "5": 4, "6": 2, "7 to 30": 25}, "modes_that_carry_the_most_heat": [{"branch": 2, "at": "q = (1/13, 0, 0)", "equivalent_wavevectors": 4, "frequency_cm-1": 30, "speed_km_per_s": 4.2, "lifetime_ps": 140, "percent_of_heat": 7.0}, {"branch": 3, "at": "q = (1/13, 0, 1/3)", "equivalent_wavevectors": 8, "frequency_cm-1": 57, "speed_km_per_s": 6.8, "lifetime_ps": 28, "percent_of_heat": 5.5}, {"branch": 1, "at": "q = (0, 0, 1/3)", "equivalent_wavevectors": 2, "frequency_cm-1": 18, "speed_km_per_s": 4.2, "lifetime_ps": 420, "percent_of_heat": 5.1}, {"branch": 2, "at": "q = (0, 0, 1/3)", "equivalent_wavevectors": 2, "frequency_cm-1": 18, "speed_km_per_s": 4.2, "lifetime_ps": 420, "percent_of_heat": 5.1}, {"branch": 2, "at": "q = (1/13, 1/13, 1/3)", "equivalent_wavevectors": 8, "frequency_cm-1": 44, "speed_km_per_s": 3.9, "lifetime_ps": 74, "percent_of_heat": 4.2}, {"branch": 1, "at": "q = (1/13, 1/13, 0)", "equivalent_wavevectors": 4, "frequency_cm-1": 40, "speed_km_per_s": 3.8, "lifetime_ps": 92, "percent_of_heat": 2.9}, {"branch": 2, "at": "q = (1/13, 1/13, 0)", "equivalent_wavevectors": 4, "frequency_cm-1": 41, "speed_km_per_s": 4.0, "lifetime_ps": 82, "percent_of_heat": 2.8}, {"branch": 3, "at": "q = (1/13, 0, 0)", "equivalent_wavevectors": 4, "frequency_cm-1": 48, "speed_km_per_s": 6.8, "lifetime_ps": 21, "percent_of_heat": 2.7}], "heat_capacity_weighted_anharmonic_linewidth_percent_of_frequency": 2.1, "cubic_forces_at_classical_thermal_displacements_percent_of_harmonic": 19, "four_phonon_percent_of_heat_carrying_phonons_scattering": 14, "tunnelling_percent_of_conductivity": 6}, "structure": {"cell": {"a": 3.722, "c": 26.274}, "sites": [["Mg", "2a", 0, 0, 0], ["Mg", "4e", 0, 0, 0.2003], ["Mg", "4e", 0, 0, 0.3964], ["Se", "2b", 0, 0, 0.5], ["S", "4e", 0, 0, 0.1018], ["S", "4e", 0, 0, 0.2989]], "relaxed_in": "r²SCAN", "starting_structure": "a calculated one from the Alexandria database"}, "ground_state": {"method": "r²SCAN", "program": "dft", "energy_above_hull_meV_per_atom": 13, "magnetic_order": "none"}, "notes_on_the_results": {"notes": ["The conductivity would be 22% higher without four-phonon scattering, and 1% higher in the relaxation-time approximation.", "Our own correction for the longest sound waves, which phono3py's mesh samples poorly, gives 11% of the conductivity.", "Tunnelling isn't calculated again for the mean values without four-phonon scattering, with one isotope of each element and in grains, but is held at 0.46 W/(m K).", "By the fitted force constants, the lowest optical mode at Γ is 83 cm⁻¹, moving the atoms mostly perpendicular to c, with 47% of its kinetic energy on Se, 33% on Mg (18% on Mg2 and 14% on Mg1) and 20% on S (19% on S2); and the lowest mode of the waves that double the cell, at the zone-boundary point q = (0, 0, 1), is 49 cm⁻¹, moving the atoms mostly perpendicular to c, with 50% of its kinetic energy on Se, 30% on Mg (15% on Mg1 and 13% on Mg3) and 19% on S (17% on S1).", "A separate calculation of its harmonic spectrum, by frozen waves, found no imaginary mode at its own wavevectors."]}, "run_times": {"this_property": ["Drawing of randomly displaced supercells: 1 s on 4 vCPUs (AMD EPYC).", "r²SCAN single point, 80 runs: from 7 s (30 atoms, 30 k-points) to 20 s (50 atoms, 16 k-points) on 16 vCPUs (AMD EPYC), summing to 17 min.", "r²SCAN single point, 6 runs (30 atoms, 16 k-points): 17 to 20 s each on 4 vCPUs (AMD EPYC), summing to 1.8 min.", "r²SCAN DFPT permittivity and Born charges with their ground state (10 atoms, 49 k-points, further k-points of its own for the field's response): 30 s on 4 vCPUs (AMD EPYC).", "phono3py and FourPhonon, phonon Boltzmann transport with three-phonon scattering and randomly sampled four-phonon processes, after a fit of force constants to given forces (10 atoms, 1,014 three-phonon q-points): 4.0 min on 16 vCPUs (AMD EPYC).", "Together these used 5.6 vCPU-hours."]}}